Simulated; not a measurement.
{"formula": "Ra2ScUO6", "space_group": "Fm-3m", "property": "relaxed structure and formation energy", "method": {"name": "r²SCAN+U (U = 1 eV on uranium)", "program": "dft", "known_error": "On oxides and halides of Ce and uranium in our tests, it missed measured formation enthalpies by 0.04 eV per atom on average."}, "notes": ["DFT took every step of the relaxation. No distortion of lower symmetry was looked for, except any that an order of spins or orbitals brings, so the crystal may be unstable against one.", "The values with spin–orbit coupling rest on a further run, with no atom moved and the spins started along c. All the others leave it out.", "The hull is built from a list of measured and predicted phases of these elements, in the same method. Most of those were relaxed by a learned potential and then loosely by DFT, which in a few left the potential's cell as it was.", "The energies of the metals with a U, and of O₂, F₂ and Cl₂, each have a shift that is fitted to measured formation enthalpies.", "Our list of phases has no other structure of this formula, so none was compared.", "Nearly all the compounds of Ra from which the hull is built are copies of like elements' compounds, so a missing competing phase is likelier than usual.", "The moments on uranium are the spins alone, without the orbital moment, which opposes the spin and is usually as large or larger. The real moments on uranium, and their order, may be quite different, or they may vanish.", "Radium and uranium have no stable isotopes, so this crystal is radioactive.", "Its gap is called direct or indirect in the zone of the magnetic cell, which is twice as large as the crystal's primitive cell and folds its bands.", "The formation energy isn't corrected for spin–orbit coupling.", "In our tests on UO₂, CeO₂ and CeF₃, the gap in r²SCAN+U was about 1 to 3 eV too narrow (against the measured gaps in Chen and Kaltsoyannis, J. Phys. Chem. C 126, 11426, 2022; Lukens et al., Chemical Science, 2023; and Itoh et al., Journal of Luminescence, 2009).", "With spin–orbit coupling a gap in r²SCAN+U is usually too narrow, so it needn't be nearer the real one than the gap without.", "r²SCAN+U can choose the wrong magnetic order, or give one to a crystal that really has none."], "caution": "Some of these results are doubtful; see the notes after them.", "structure": {"cell": {"a": 8.596}, "sites": [["Ra", "8c", 0.25, 0.25, 0.25], ["Sc", "4a", 0, 0, 0], ["U", "4b", 0.5, 0.5, 0.5], ["O", "24e", 0.2485, 0, 0]], "relaxed_in": "r²SCAN+U (U = 1 eV on uranium)", "before_relaxation": {"source": "a guess, made by putting other elements into another crystal's structure, with its cell estimated from like compounds, by learned potentials and a fit to DFT's volumes", "space_group": "Fm-3m", "cell": {"a": 8.612}, "sites": [["Ra", "8c", 0.25, 0.25, 0.25], ["Sc", "4a", 0, 0, 0], ["U", "4b", 0.5, 0.5, 0.5], ["O", "24e", 0.2483, 0, 0]]}}, "values": {"formation_energy_eV_per_atom": -3.55, "energy_above_hull_meV_per_atom": 0, "band_gap_eV": 2.8, "gap_is_direct": false, "least_direct_gap_eV": 2.81, "density_g_per_cm3": 8.69, "volume_Å3_per_atom": 15.88, "magnetic_order": "antiferromagnetic", "kind_of_order_is_decided_in_this_method": false, "net_moment_μB_per_formula_unit": 0.0, "band_gap_with_spin_orbit_eV": 2.53, "dimensions_of_bonding": 3, "is_polar": false, "nearest_neighbours_Å": {"Sc–O": 2.14, "U–O": 2.16, "Ra–O": 3.04}, "neighbours": {"Ra": "12 O at 3.04 Å [RaO₁₂ cuboctahedron]", "Sc": "6 O at 2.14 Å [ScO₆ octahedron]", "U": "6 O at 2.16 Å [UO₆ octahedron]", "O": "1 Sc at 2.14 Å, 1 U at 2.16 Å and 4 Ra at 3.04 Å"}, "shortest_distances_of_other_pairs_Å": {"Ra–Sc": 3.72, "Ra–U": 3.72}, "lowest_mixture_of_other_formulas": [{"formula": "Ra3Sc2UO9", "space_group": "P-3m1", "share_of_atoms": 0.75, "formation_energy_eV_per_atom": -3.494, "structure_is_by_analogy": true}, {"formula": "RaUO3", "space_group": "Pnma", "share_of_atoms": 0.25, "formation_energy_eV_per_atom": -3.38, "structure_is_by_analogy": true}], "energy_above_that_mixture_meV_per_atom": -84}, "notes_on_the_results": {"notes": ["The lowest orders that were compared lie within 1 meV per magnetic atom of each other, so in this method the crystal would order only below about 10 K, if at all, unless other pairs of spins couple more strongly.", "Through its 12 O, Ra shares faces with 6 Ra, 4 Sc and 4 U, and corners with 12 Ra. Through its 6 O, Sc shares faces with 8 Ra, and corners with 6 U. Through its 6 O, U shares faces with 8 Ra, and corners with 6 Sc.", "The formation energy is relative to bcc Ra, hcp Sc (ferromagnetic in r²SCAN, unlike the real metal; the moments lower that metal by about 40 meV per Sc atom), uranium's fitted energy and O₂'s fitted energy.", "The relaxed crystal is itself among the listed phases, one built by analogy with a form of Ba₂ScUO₆.", "The magnetic order is undecided, since the lowest states are too close to rank with confidence.", "The gap depends on the order: in r²SCAN+U and on the same k-points, another state, with a net moment of 1.0 μB per formula unit, has a gap that is 0.06 eV narrower.", "Occupations of the f shells' natural orbitals, out of 1 for each spin, with U = 1 eV on uranium: U, majority 1.00, 0.23 × 3, 0.09 × 3 and minority 0.17 × 3, 0.08 × 3, 0.00. These 5f orbitals are found without spin–orbit coupling, which would mix them, so the real states are combinations of them.", "The electrons with a U may settle in several states, and this is the lowest that a search found in this cell."]}, "run_times": {"relaxation_and_ground_state": ["r²SCAN+U single point, 9 runs: from 8 s (10 atoms, 4×4×4 k-mesh, light settings) to 33 s (20 atoms, 32 k-points, spin-polarised, light settings) on 4 vCPUs (Intel Xeon), summing to 2.9 min.", "r²SCAN+U single point (20 atoms, 108 k-points, spin-polarised): 15 s on 16 vCPUs (Intel Xeon).", "r²SCAN+U search for the lowest filling of the orbitals, 2 runs (16 k-points, spin-polarised, light settings): 15 s (20 atoms) and 52 s (10 atoms) on 4 vCPUs (Intel Xeon).", "r²SCAN+U relaxation (10 atoms, 4×4×4 k-mesh, spin-polarised, 5 steps): 59 s on 4 vCPUs (Intel Xeon).", "r²SCAN+U single point with band energies, 2 runs (20 atoms, 108 k-points, spin-polarised): 39 s (bands at 40 k-points) and 40 s (bands at 28 k-points) on 16 vCPUs (Intel Xeon).", "r²SCAN+U single point with band energies (20 atoms, 25 k-points, bands at 10 k-points, spin-polarised): 60 s on 4 vCPUs (Intel Xeon).", "r²SCAN+U+SOC single point with band energies, 2 runs (20 atoms, 25 k-points): 2.9 min (bands at 10 k-points) and 19 min (with a search for the band edges over many further k-points) on 16 vCPUs (Intel Xeon).", "Together these used 6.6 vCPU-hours."]}}